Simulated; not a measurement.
{"step": "CH2N* → CH2* + N*", "face": "Al₃Ta(110)", "about": "Part of a network of reactions for the thermal atomic layer deposition of Al3Ta on itself. The slab was cut from the crystal at rev-vdW-DF2's lattice (a = 3.846, c = 8.550 Å), and is 8.1 Å thick, with its lowest 57% of atoms held and Al outermost. In rev-vdW-DF2 it had the lowest surface energy of 23 endings of 9 low-index faces that aren't polar, each in its smallest cell, at chemical potentials midway between those of the film's equilibria with its two neighbouring solids. In rev-vdW-DF2's tests of this slab with Cl, CO and an adatom, a finer k-mesh than the energies' moved an energy of adsorption by up to 0.01 eV (0.7%), a wider cell (where the site was the same) by 0.01 eV (0.6%), and more held layers by 0.04 eV (2.3%), where the percentages are of those energies' mean size.", "method": "Plane-wave PAW DFT in our DFT code. rev-vdW-DF2 made the structures and vibrations, from starts that learned potentials proposed, and r²SCAN+rVV10, optB88-vdW and RPBE are single points on those structures. optB88-vdW is close kin to rev-vdW-DF2, so their agreement shows little, and RPBE has no dispersion, so it binds large fragments too weakly. A star marks what is adsorbed. Each fragment is alone in its cell on a clean face, where a film that grows is crowded and rough. Energies are electronic, with no zero-point energy unless they say so. The slab is Al66Ta18, with its lowest 48 atoms held, in a cell of 1.40 nm² by 25 Å, with a dipole correction. Its k-mesh is 2×2 shifted for structures and 3×3 for energies, which are extrapolated from a Gaussian smearing of 0.2 eV. Each energy had a search for lower electronic states. rev-vdW-DF2's also tested for a magnet, and the other methods have spin only where it found one. Wavenumbers are with the slab held still, so by the reduced mass the stretch of a bond to one of its atoms is too low, by up to about half where that atom is much the lighter. Reactants and products are each at their lowest found, and apart, from runs that aren't among those timed here. Atoms count as bonded within 1.22 times the sum of their covalent radii plus 0.1 Å, and hollows of different stacking aren't told apart.", "search": "The learned potential PET-MAD began 18 scans and 40 guesses with the bonds half made, and refined the lowest, which it also tried at 24 other places. Another learned potential climbed from 32 copies of the lowest tops. DFT tried 1 of the lowest paths, and a lower one may exist. Moves between sites and conformers are taken to be faster than the step. One calculator jumped between all these structures, which is the likely cause of any warning on its trajectory's energy.", "known_errors": ["Against 15 barriers of small molecules on Ru, Rh, Ir and NiAl, derived from measurements (three are those of functionals that match molecular beams, one of them RPBE), the mean absolute error was 0.41 eV (46% of the mean size) in rev-vdW-DF2, 0.50 (55%) in r²SCAN+rVV10, 0.35 (39%) in optB88-vdW and 0.16 (18%) in RPBE. On average rev-vdW-DF2 put the 7 from the gas 0.56 eV (77%) too low, the 5 splittings on the surface 0.29 eV (31%) too low and the 3 recombinations 0.28 eV (22%) too high. In rev-vdW-DF2, 29 differences between them of over 0.2 eV (0.87 on average) were 58% off, and 86% had the right sign. So rev-vdW-DF2 missed our pass mark (0.2 eV and 25%, with differences under 50% off and 85% right in sign). RPBE met it. Trends between faces are barely tested. No measured case had a halogen, a precursor or a large ligand, or was on Mo or a silicide.", "A random 162 steps were searched again on PET-MAD alone, about three times as hard and from another seed. In rev-vdW-DF2 its top was over 0.1 eV lower (about 14% of a typical barrier) in 24, and that much higher in 11. Only 10 of the lower ones were converged saddles that lead to the products, and those were at most 0.5 eV lower.", "As a test of the program alone, VASP made r²SCAN+rVV10 single points on the same structures for 1099 steps of smaller fragments without spin. Its barriers differed from our DFT code's by a mean 0.004 eV (0.6% of their mean size), and by at most 0.03."], "outcome": "The top is a saddle that was converged on DFT's forces, with a negative curvature along its mode. DFT relaxations from its two sides gave the structures before and after it. Those could stop at 0.05 eV/Å, so either may be a shelf and no true minimum.", "top_above_the_reactants_eV": {"rev-vdW-DF2": 1.22, "r²SCAN+rVV10": 1.27, "optB88-vdW": 1.21, "RPBE": 1.23, "range": "0.06 eV, 5% of their mean size (0.06 eV without RPBE)"}, "reaction_energy_eV": {"rev-vdW-DF2": -0.11, "r²SCAN+rVV10": -0.06, "optB88-vdW": -0.25, "RPBE": -0.21, "range": "0.19 eV, 121% of their mean size (0.19 eV without RPBE)", "signs": "agree"}, "rates": {"about": "By transition-state theory, at kT/h over the highest in free energy of the top and the two sides, with no tunnelling, diffusion or count of equivalent paths. Where two fragments meet, a constant is per site, and is to be multiplied by both coverages. The adsorbate's atoms vibrate harmonically on a rigid slab, with imaginary modes and those under 50 cm⁻¹ raised to that, which understates the entropy of what is loosely bound.", "°C": [200, 300, 400], "forward": {"rev-vdW-DF2_zero_point_change_to_the_top_eV": -0.11, "rev-vdW-DF2_prefactor_over_the_top_at_300_°C_per_s": "8.6e+12", "log10_rate_constant_per_s": {"rev-vdW-DF2": [1.0, 3.2, 4.7], "r²SCAN+rVV10": [0.5, 2.7, 4.3], "optB88-vdW": [1.1, 3.3, 4.8], "RPBE": [0.9, 3.0, 4.6], "range": [0.6, 0.6, 0.5], "range_without_RPBE": [0.6, 0.6, 0.5]}}, "backward": {"rev-vdW-DF2_zero_point_change_to_the_top_eV": -0.03, "rev-vdW-DF2_prefactor_over_the_top_at_300_°C_per_s": "7.2e+12", "log10_rate_constant_per_s": {"rev-vdW-DF2": [-1.0, 1.5, 3.2], "r²SCAN+rVV10": [-1.0, 1.4, 3.2], "optB88-vdW": [-2.4, 0.3, 2.2], "RPBE": [-2.2, 0.4, 2.3], "range": [1.4, 1.2, 1.0], "range_without_RPBE": [1.4, 1.2, 1.0]}}}, "in_rev-vdW-DF2": {"apart": {"CH2N*": "C to 1 Ta; N to 2 Al and 1 Ta", "CH2*": "C to 2 Al", "N*": "N to 2 Al and 1 Ta"}, "along_the_path": {"before": {"eV_against_the_top_on_the_structures_mesh": -1.24, "parting_C1–N4_Å": 1.39, "bonded": "C to 1 Ta; N to 2 Al and 1 Ta"}, "top": {"eV_against_the_top_on_the_structures_mesh": 0.0, "parting_C1–N4_Å": 2.0, "bonded": "C to 2 Al and 1 Ta; N to 2 Al and 1 Ta"}, "after": {"eV_against_the_top_on_the_structures_mesh": -0.45, "parting_C1–N4_Å": 2.71, "bonded": "C to 2 Al and 1 Ta; N to 2 Al and 1 Ta"}}, "at_the_top": {"bonds_to_the_slab_Å": {"C1–Al(s)": [2.23, 2.23], "C1–Ta(s)": [2.34], "N4–Al(s)": [1.84, 1.84], "N4–Ta(s)": [2.24]}, "own_bonds_Å": {"C1–H2": 1.11, "C1–H3": 1.11}, "bader_charge_e": -2.73, "bader_charges_e": {"C1": -0.99, "H2": 0.04, "H3": 0.04, "N4": -1.81}, "work_function_eV": {"clean": 4.01, "with_it": 3.95}, "d_band_centre_of_the_bonded_atoms_when_clean_eV": 0.47, "largest_move_of_a_slab_atom_Å": 0.17, "wavenumbers_cm-1": "519i 246 289 401 433 577 634 737 837 1337 2892 2927", "structure_Å": "C1 0.00 0.00 1.02; H2 0.87 -0.03 1.70; H3 -0.88 -0.03 1.69; N4 0.00 -1.97 0.68; Ta(s) 0.00 -0.74 -1.20; Al(s) -1.36 1.46 0.01; Al(s) 1.36 1.46 0.01; Al(s) 1.50 -2.86 0.09; Al(s) -1.50 -2.86 0.09"}}, "run_times": ["a search for a fragment's poses with the learned potential PET-MAD (88 atoms): 216 s on 16 vCPUs (Intel Xeon).", "a search for a step's saddles with the learned potential PET-MAD (88 atoms): 975 s on 16 vCPUs (Intel Xeon).", "rev-vdW-DF2 search for a saddle and its ends in our DFT code, with the learned potential PET-MAD choosing the steps (88 atoms): 289 s on 16 vCPUs (AMD EPYC).", "rev-vdW-DF2 relaxation of a slab in our DFT code (84 atoms): 35 s on 16 vCPUs (AMD EPYC).", "rev-vdW-DF2 single point on a slab in our DFT code, with a search for lower electronic states, 3 runs (84 to 88 atoms): 18 to 605 s each on 16 vCPUs (AMD EPYC, Intel Xeon).", "r²SCAN+rVV10 single point on a slab in our DFT code, with a search for lower electronic states, 2 runs (84 to 88 atoms): 126 to 307 s each on 16 vCPUs (AMD EPYC, Intel Xeon).", "optB88-vdW single point on a slab in our DFT code, with a search for lower electronic states, 2 runs (84 to 88 atoms): 29 to 51 s each on 16 vCPUs (AMD EPYC).", "RPBE single point on a slab in our DFT code, with a search for lower electronic states, 2 runs (84 to 88 atoms): 28 to 41 s each on 16 vCPUs (AMD EPYC).", "searches for saddles and their ends with a learned potential, and not DFT (88 atoms): 7 s on one shared H100.", "rev-vdW-DF2 force constants of an adsorbate by finite differences in our DFT code (88 atoms): 539 s on 16 vCPUs (Intel Xeon)."]}